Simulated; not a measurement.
{"formula": "SrAu2ZnAl", "space_group": "I-4m2", "property": "optical response and colour of a metal", "method": {"name": "r²SCAN", "program": "dft", "known_error": "In our tests on 21 metals, its reflectance near 633 nm missed the measured one by 4 percentage points in the median, but by 19 to 28 in copper, TiN and AuAl₂, and in an earlier test by 38 in VN."}, "notes": ["The spectrum is that of independent particles, without local fields or spin–orbit coupling. The free electrons' damping isn't calculated, but taken as 0.1 eV. The transitions between bands are smeared by 0.1 eV, and their lifetimes, which would smooth peaks and dips, are left out.", "A reflectance is a flat surface's at normal incidence, and the colour is that of its mirror reflection in daylight. They and ε are means over polarisations. The film is free-standing and has that mean ε, and the sunlight is AM1.5G. The sphere is far smaller than the wavelength, and a value for a range is a mean over photon energy. The dip is the lowest clear local minimum from 390 to 750 nm, and its place is only rough.", "r²SCAN puts the filled d bands of Au too high, so any transitions from them begin too low, in a true metal by some tenths of an eV.", "The lowest plasmon is taken as the first energy at which ε₁ rises through zero with an ε₂ under 2, or under 5 if that zero is sharp. The strongest peak of energy loss can lie far higher. Over 8 eV ε₁ often grazes zero, so the plasmon can be many eV wide, and another zero could have counted. Its energy hasn't been tested against measurement."], "structure": {"cell": {"a": 4.34, "c": 11.388}, "sites": [["Sr", "2a", 0, 0, 0], ["Au", "4e", 0, 0, 0.3753], ["Zn", "2c", 0, 0.5, 0.25], ["Al", "2d", 0, 0.5, 0.75]], "relaxed_in": "r²SCAN", "starting_structure": "a calculated one from the Alexandria database"}, "values": {"unscreened_plasma_energy_of_free_electrons_eV": 5.8, "least_unscreened_plasma_energy_over_polarisations_eV": 4.14, "polarisation_of_plasmon_and_onset": "across c", "lowest_plasmon_eV": 8.84, "interband_onset_eV": null, "reflectance_percent": {"450 nm": 69, "550 nm": 71, "633 nm": 66, "650 nm": 67}, "permittivity_at_633_nm": {"ε1": -12, "ε2": 18}, "dip_in_reflectance": {"wavelength_nm": 610, "reflectance_percent": 66}, "interband_ε2": {"0.5 eV": 56, "0.75 eV": 31, "1 eV": 22, "1.25 eV": 29, "1.5 eV": 26, "2 eV": 18, "3 eV": 5.6, "5 eV": 4.6}, "plasmonic_quality_−ε1/ε2_at_633_nm": 0.67, "colour_CIELAB": {"L*": 87, "a*": -4, "b*": 1, "C*": 4}, "sunlight_absorbed_by_an_opaque_piece_percent": 29, "daylight_through_a_10_nm_film_percent": 25, "width_of_hyperbolic_range_eV": 0.0, "absorption_of_a_small_sphere_in_water_um2_per_um3": {"400 to 700 nm": 21, "700 to 1350 nm": 4.2}, "mean_interband_ε2_from_800_to_2500_nm": 31}, "ground_state": {"method": "r²SCAN", "program": "dft", "energy_above_hull_meV_per_atom": 10, "magnetic_order": "none"}, "notes_on_the_results": {"notes": ["The free electrons' plasma energy is 5.80 eV (6.5 across c and 4.1 along c). The plasmon is given for light polarised across c, where the crystal conducts best. That polarisation's ε₁ first rises through zero at 4.76 eV, but with an ε₂ of 4.0 that is too damped to count as a plasmon. With such a loss a zero counts only if its width is under a fifth of its energy, and this one's width is 4.22 eV. The lowest zero that is sharp, or has little loss, is the plasmon at 8.84 eV.", "Up to 8 eV, the mean ε₂ of the transitions between bands has local peaks of 56 at 0.5 eV, 29 at 1.3 eV and 4.7 at 5.1 eV. For light polarised across c, the ε₂ of the transitions between bands is already over 1 at 0.3 eV, the lowest energy that is looked at, so no onset is given. A clear window, in which it stays under 1 just above the plasmon, is looked for only where the plasmon lies under 5 eV.", "At 633 nm, by axis, ε is −8.6 + 14i across c and −20 + 27i along c. Depending on the polarisation, it reflects 63% across c and 74% along c, a contrast of 11 points.", "Between 0.5 and 5 eV, a small sphere of it in water absorbs with its most prominent peak at 3.80 eV, where its cross-section for each volume is 103 μm² per μm³ and ε is −2.5 + 3.6i for the polarisation that absorbs most. The sphere's plasmon needs ε₁ near −3.5 and a small ε₂.", "From 0.85 eV to 1.41 eV, ε₁ is negative for one polarisation and positive for another, and that is the widest of several such stretches. But to count as hyperbolic it has to be larger in size than ε₂ in both, and no such range is 0.05 eV wide. Within that stretch it comes nearest at 1.04 eV, where ε is −36 + 23i across c and 20 + 32i along c."]}, "run_times": {"this_property": ["r²SCAN single point with independent-particle optics (5 atoms, 576 k-points, 71 bands, k·p interpolation between the k-points): 52 s on 4 vCPUs (AMD EPYC)."]}}